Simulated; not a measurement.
{"formula": "Ba2Au4ZnIn3", "space_group": "P-4m2", "property": "optical response and colour of a metal", "method": {"name": "r²SCAN", "program": "dft", "known_error": "In our tests on 21 metals, its reflectance near 633 nm missed the measured one by 4 percentage points in the median, but by 19 to 28 in copper, TiN and AuAl₂, and in an earlier test by 38 in VN."}, "notes": ["The spectrum is that of independent particles, without local fields or spin–orbit coupling. The free electrons' damping isn't calculated, but taken as 0.1 eV. The transitions between bands are smeared by 0.1 eV, and their lifetimes, which would smooth peaks and dips, are left out.", "A reflectance is a flat surface's at normal incidence, and the colour is that of its mirror reflection in daylight. They and ε are means over polarisations. The film is free-standing and has that mean ε, and the sunlight is AM1.5G. The sphere is far smaller than the wavelength, and a value for a range is a mean over photon energy.", "r²SCAN puts the filled d bands of Au too high, so any transitions from them begin too low, in a true metal by some tenths of an eV.", "The lowest plasmon is taken as the first energy at which ε₁ rises through zero with an ε₂ under 2, or under 5 if that zero is sharp. The strongest peak of energy loss can lie far higher. Over 8 eV ε₁ often grazes zero, so the plasmon can be many eV wide, and another zero could have counted. Its energy hasn't been tested against measurement."], "structure": {"cell": {"a": 4.918, "c": 10.6}, "sites": [["Ba", "2g", 0, 0.5, 0.25], ["Au", "1a", 0, 0, 0], ["Au", "1b", 0.5, 0.5, 0], ["Au", "2g", 0, 0.5, 0.6155], ["Zn", "1c", 0.5, 0.5, 0.5], ["In", "1d", 0, 0, 0.5], ["In", "2g", 0, 0.5, 0.8762]], "relaxed_in": "r²SCAN", "starting_structure": "a calculated one from the Alexandria database"}, "values": {"unscreened_plasma_energy_of_free_electrons_eV": 4.24, "least_unscreened_plasma_energy_over_polarisations_eV": 3.89, "polarisation_of_plasmon_and_onset": "across c", "lowest_plasmon_eV": 8.19, "interband_onset_eV": null, "reflectance_percent": {"450 nm": 64, "550 nm": 64, "633 nm": 68, "650 nm": 68}, "permittivity_at_633_nm": {"ε1": -13, "ε2": 19}, "interband_ε2": {"0.5 eV": 50, "0.75 eV": 33, "1 eV": 34, "1.25 eV": 27, "1.5 eV": 29, "2 eV": 17, "3 eV": 5.9, "5 eV": 6.2}, "plasmonic_quality_−ε1/ε2_at_633_nm": 0.69, "colour_CIELAB": {"L*": 85, "a*": 1, "b*": 1, "C*": 1}, "sunlight_absorbed_by_an_opaque_piece_percent": 34, "daylight_through_a_10_nm_film_percent": 27, "width_of_hyperbolic_range_eV": 0.0, "absorption_of_a_small_sphere_in_water_um2_per_um3": {"400 to 700 nm": 24, "700 to 1350 nm": 4.8}, "mean_interband_ε2_from_800_to_2500_nm": 32}, "ground_state": {"method": "r²SCAN", "program": "dft", "energy_above_hull_meV_per_atom": 32, "magnetic_order": "none"}, "notes_on_the_results": {"notes": ["The free electrons' plasma energy is 4.24 eV (4.4 across c and 3.9 along c). The plasmon is given for light polarised across c, where the crystal conducts best. That polarisation's ε₁ first rises through zero at 4.22 eV, but with an ε₂ of 4.4 that is too damped to count as a plasmon. With such a loss a zero counts only if its width is under a fifth of its energy, and this one's width is 1.63 eV. The lowest zero that is sharp, or has little loss, is the plasmon at 8.19 eV.", "Up to 8 eV, the mean ε₂ of the transitions between bands has a local peak of 6.2 at 4.9 eV. For light polarised across c, the ε₂ of the transitions between bands is already over 1 at 0.3 eV, the lowest energy that is looked at, so no onset is given. A clear window, in which it stays under 1 just above the plasmon, is looked for only where the plasmon lies under 5 eV.", "At 633 nm, depending on the polarisation, it reflects 70% across c and 63% along c, a contrast of 7 points.", "Between 0.5 and 5 eV, a small sphere of it in water absorbs with its most prominent peak at 3.48 eV, where its cross-section for each volume is 85 μm² per μm³ and ε is −3.5 + 4.0i for the polarisation that absorbs most. The sphere's plasmon needs ε₁ near −3.5 and a small ε₂.", "From 3.60 eV to 4.21 eV, ε₁ is negative for one polarisation and positive for another, and that is the widest of several such stretches. But to count as hyperbolic it has to be larger in size than ε₂ in both, and no such range is 0.05 eV wide. Within that stretch it comes nearest at 3.97 eV, where ε is −1.0 + 4.2i across c and 1.2 + 4.9i along c."]}, "run_times": {"this_property": ["r²SCAN single point with independent-particle optics (10 atoms, 256 k-points, 128-point k-mesh for the optics, 158 bands, k·p interpolation between the k-points): 2.3 min on 4 vCPUs (AMD EPYC)."]}}